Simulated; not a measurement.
{"formula": "SiC", "space_group": "F-43m", "property": "point defect", "of": {"defect": "P on C's site"}, "method": {"name": "DD-RSH-CAM supercell at one k-point, with the atoms relaxed from where r²SCAN left them after a search in PBEsol, and corrected for its size, with r²SCAN's changes of energy in a larger supercell of 144 atoms", "program": "VASP 6.6.1, with our DFT code for the band gap and the permittivities, and pydefect 0.10.1 for the correction", "known_error": "Seventeen donors' levels were 0.19 eV from measured ones on average, but the six deeper than 0.1 eV were 0.4 off and the worst 1.7; those tests had no larger supercell and no relaxation in the hybrid."}, "notes": ["Charges from +1 to −1 were calculated, in a supercell of 72 atoms whose images lie 9.7 Å apart. There, at one mean-value k-point, away from Γ, VASP relaxed seven defect structures with PBEsol, and then, with r²SCAN, the best at each charge that the defect held. A relaxation stops, often at its first step in the second functional, once it is predicted to gain under 4 meV more in the first or 8 meV in the second, and that gain is counted. One that runs out of steps may have up to 50 meV left. The size correction (after Kumagai and Oba) uses a static permittivity of 9.8.", "A DX centre isn't ruled out, since the search has missed that deep state of charge −1 in other such donors. Only the nearest neighbours are listed, so longer bonds may be left out.", "A shallow level's depth isn't the hybrid's own, since the model takes its mass and permittivity from the study in r²SCAN.", "The remaining notes are on the crystal's structure and ground state.", "The gap in r²SCAN is typically 20 to 30% too narrow, by our tests."], "caution": "Some of these results are doubtful; see the notes after them.", "values": {"host_band_gap_eV": 2.46, "stable_charges": [1, 0], "further_charges_may_be_stable": true, "transition_levels": [{"charges": "+1/0", "above_valence_band_eV": 2.41, "below_conduction_band_eV": 0.04, "kind": "shallow donor"}]}, "measured": ["Measured on SiC (6H, P63mc): defect level below the conduction band 0.135 eV (for P, donor, deeper of two levels).", "Measured on SiC (4H, P63mc): defect level below the conduction band 93 meV, or 0.093 eV (for P, donor, deeper of two levels).", "Measured on SiC (4H, P63mc): defect level below the conduction band 60 meV (for P, donor, hexagonal site).", "Measured on SiC (6H, P63mc): defect level below the conduction band 130 meV (for P, donor, cubic site).", "Measured on SiC (4H, P63mc): defect level below the conduction band 93 meV (for P, donor, deeper of two levels)."], "structure": {"cell": {"a": 4.356}, "sites": [["Si", "4a", 0, 0, 0], ["C", "4c", 0.25, 0.25, 0.25]], "relaxed_in": "r²SCAN", "starting_structure": "a measured one from the Crystallography Open Database"}, "ground_state": {"method": "r²SCAN", "program": "our DFT code", "energy_above_hull_meV_per_atom": 0, "magnetic_order": "none"}, "notes_on_the_results": {"notes": ["VASP then relaxed the perfect cell and two of the defect's structures in DD-RSH-CAM, on the same lattice. The perfect cell's atoms hardly moved. The valence-band top is the perfect cell's highest level, moved by r²SCAN's step from its k-point to the true top, and the gap of 2.5 eV is DD-RSH-CAM's by our DFT code. DD-RSH-CAM's share of exact exchange falls from 100% at short range to 15% at long range, which is the inverse of the crystal's electronic permittivity, and is half way between at 0.3 Å.", "With r²SCAN, VASP also relaxed the states that are stable or nearly so in a larger supercell, of 144 atoms whose images lie 12.7 Å apart, and corrected them likewise. That changed their energies by −0.05 eV at +1. DD-RSH-CAM wasn't run in that cell, and its energies at those charges are given the same changes.", "As the Fermi level rises through the gap, the defect's charge goes from +1 to 0. (+1/0) is shallow: no deeper state of its electron was found, and a hydrogen-like model with a calculated band mass of 0.29 free-electron masses binds it by roughly 0.042 eV. No negative state was found to be stable in the gap.", "Counting from the valence-band top, the study from r²SCAN's energies, in HSE06's gap of 2.2 eV, has (+1/0) shallow, about 0.042 eV from the conduction-band bottom by a hydrogen-like model.", "At a charge of +1, it has 4 Si at 2.15 Å, where C had 4 Si at 1.89 Å.", "In DD-RSH-CAM some of the charge is in a band at a charge of 0, so that state is left out.", "The defect's own relaxation in DD-RSH-CAM gained 0.00 eV at +1.", "These further numbers aren't settled. A state at a charge of 0 isn't counted, since some of the charge is in a band. If it is counted, then by DD-RSH-CAM's own states, at +1 and 0, (+1/0) lies 0.15 eV inside the conduction band. The energy of so spread an electron depends on the cell. At its one k-point, the perfect crystal's lowest empty level lies 0.79 eV above the conduction-band bottom, and the electron gains up to 0.31 eV by exchange with itself.", "The remaining notes are on the crystal's structure and ground state.", "One structure of this formula that might lie lower, SiC (space group R3m, with 98 atoms in its primitive cell), went uncalculated, so the energy above the hull may be too low."]}, "run_times": {"this_property": ["Our DFT code, r²SCAN DFPT permittivity and Born charges with their ground state (2 atoms, 432 k-points, 432-point k-mesh for the density and further k-points of its own for the field's response): 5 s on 4 vCPUs (Intel Xeon Platinum 8488C).", "Our DFT code, RPA@r²SCAN dielectric matrix at one q-point with its ground state (2 atoms, 16 k-points, 186 empty bands, 150 eV screening cutoff): 2 s on 4 vCPUs (Intel Xeon).", "Our DFT code, DD-RSH-CAM single point (2 atoms, 432 k-points): 3 s on 16 vCPUs (AMD EPYC).", "Our DFT code, DD-RSH-CAM's screened stand-in single point with band energies (2 atoms, 432 k-points, bands at 1 k-point): 5 s on 16 vCPUs (AMD EPYC).", "Our DFT code, r²SCAN single point (2 atoms, 432 k-points): 3 s on 4 vCPUs (AMD EPYC).", "Our DFT code, HSE06 single point with band energies (2 atoms, 432 k-points, bands at 1 k-point): 4 s on 16 vCPUs (AMD EPYC).", "Our DFT code, r²SCAN single point with band energies (2 atoms, 10×10×10 k-mesh, bands at 4 k-points): 3 s on 4 vCPUs (AMD EPYC).", "Our DFT code, r²SCAN DFPT Γ-point phonons, permittivity and Born charges with their ground state (2 atoms, 432 k-points, 432-point k-mesh for the density and further k-points of its own for the field's response): 5 s on 4 vCPUs (AMD EPYC).", "pydefect, finite-size charge corrections, 8 runs: 2 to 5 s each on 4 vCPUs, summing to 23 s.", "Its runs, timed or not, include those on the perfect crystal, and the semilocal search for the defect's structures."]}}